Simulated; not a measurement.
{"formula": "ThV2O6", "space_group": "C2/m", "property": "band gap", "method": {"name": "HSE06, without phonons or spin–orbit coupling, but for the values that name the coupling", "program": "dft", "known_error": "In our tests on seven magnetic oxides of Ti or V, HSE06's gap was 0.9 to 2.2 eV wider than the measured one."}, "notes": ["The least direct gap is taken within one spin.", "HSE06's band edges were sought on its k-mesh, at points where the ground state's bands lie at or near their edges, and where its own levels pointed to a narrower gap. So a place that symmetry doesn't fix is usually taken from those bands, and is only rough.", "Excitations within a partly filled d shell can absorb light far below this gap.", "That is with the moments along c, and is only an estimate, since a magnet's band edges may be other states in the two methods.", "Coordinates of k are in the reciprocal axes of the conventional cell.", "The remaining notes are on the crystal's structure and ground state.", "r²SCAN+U can choose the wrong magnetic order, or give one to a crystal that really has none.", "A U can give moments to a compound with one d electron that really has none, as it does the metal SrVO₃, and VO₂, whose ions really pair.", "With a U, an order of the d orbitals can distort a crystal far more than it really does."], "caution": "The crystal's structure or ground state is in some doubt; see the notes after the results.", "values": {"band_gap_eV": 2.67, "gap_type": "indirect", "valence_top_at": "zone-boundary point k = (0, 1, 0.5)", "conduction_bottom_at": "near k = (0.24, 0.97, −0.41)", "least_direct_gap_eV": 2.77, "least_direct_gap_at": "zone-boundary point k = (0, 1, 0.5)", "band_gap_with_spin_orbit_eV": 2.66, "sizes_of_the_largest_moments_within_atomic_spheres_μB": {"V": 0.79}}, "structure": {"cell": {"a": 4.934, "b": 8.974, "c": 4.987, "beta": 91.82}, "sites": [["Th", "2a", 0, 0, 0], ["V", "4h", 0, 0.339, 0.5], ["O", "4i", 0.3687, 0, 0.7174], ["O", "8j", 0.1887, 0.1818, 0.2865]], "relaxed_in": "r²SCAN+U (U = 1 eV on V)", "starting_structure": "a guess, made by putting other elements into another crystal's structure, and relaxing or resizing it with learned potentials"}, "ground_state": {"method": "r²SCAN+U", "program": "dft", "energy_above_hull_meV_per_atom": 26, "band_gap_eV": 1.18, "band_gap_with_spin_orbit_eV": 1.17, "magnetic_order": "ferromagnetic", "kind_of_order_is_decided_in_this_method": false}, "notes_on_the_results": {"notes": ["Both edges belong to the majority spin.", "The gap with spin–orbit coupling is HSE06's, less the 0.01 eV that the coupling takes from the gap in r²SCAN+U on this structure.", "The remaining notes are on the crystal's structure and ground state.", "The crystal's relaxation began in space group P-31m with 9 atoms in the primitive cell, and didn't keep that symmetry.", "Learned potentials relaxed some other structures of this formula and put them higher, and DFT didn't calculate them, so one may still be lower.", "The magnetic order is undecided, since the lowest states are too close to rank with confidence."]}, "run_times": {"this_property": ["HSE06 single point with band energies (9 atoms, 80 k-points, bands at 7 k-points, spin-polarised): 47 s on 16 vCPUs (Intel Xeon)."]}}